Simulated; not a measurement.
{"material": "ScH₂ on AlN(0001)", "family": "contacts to nitride semiconductors", "design": {"semiconductor": "AlN", "face": "(0001)", "contact": "ScH2"}, "name": "ScH₂ on AlN(0001)", "semiconductor": "AlN", "semiconductor_face": "(0001)", "contact": "ScH2", "contact_structure": "relaxed from COD 9009038", "contact_space_group": "Fm-3m", "spin": "none, so any magnetic order is left out", "terminating_element": null, "segregated_element": null, "method": "Periodic cells of alternating semiconductor and contact, each with two interfaces and its own orientation of the contact, which takes the strain. The learned potential PET-MAD chose each cell's endings and arrangement. Our DFT code then relaxed all but the semiconductor's middle in r²SCAN (PAW, 480 eV). A barrier joins r²SCAN's Fermi level to the bulk's HSE06 band edges through the electrostatic potential in that middle, with spin–orbit coupling in the valence edge. It is the named face's, and the interface energy is the mean of that face's and the opposite one's. The interface energy is against the bulk semiconductor and the strained contact, whose strain energy is the learned potential's, at the chemical potentials given, which are in the middle of any range that is left free, and against the pure element for any added atoms. That with no reservoir has each cell at the potentials that favour it least, of those that the two crystals allow. A relaxation has settled once its forces are under 0.12 eV/Å and the next step promises under 0.03 eV, or once they are under 0.35 eV/Å and two steps have gained under 0.03 eV.", "check_against_measurements": {"summary": "This method failed its comparison with measurements on such contacts. Against published electron barriers of 13 contacts on GaN and AlN, it was 1.16 eV off (root mean square), though studies of n-type and p-type layers differ by more than that among themselves. Within one study, the difference between two contacts was 1.00 eV off, which is worse than the 0.42 eV of predicting none. AlGaN₂, BN, most compounds and interface energies are unchecked. That comparison came before the search was made to favour stoichiometric faces, and a rerun of most of its cases was still worse than predicting none. The calculated gaps of GaN and AlN are 3.15 and 5.61 eV, against a measured 3.43 (Liu et al., MRS Proceedings) and 6.02 (Physical Review B 82, 075208, 2010). So these values are this method's, and aren't known to be a real contact's.", "properties": {}}, "notes": ["on this polar face the barrier is rough, as the potential's slope in the semiconductor's middle is followed in a straight line to the face", "every interface is clean and at 0 K; the search lets the outer 3 to 4 Å of each crystal mix, which for a reactive metal can take up most or all of the contact, as that may be only 11 Å thick", "the search is short and can miss the lowest arrangement, and the barriers have no image lowering or band bending", "the k-mesh is shifted to leave out the zone's centre, so states at a band's very edge aren't sampled; a negative barrier means that the Fermi level lies in the band, and its size is rough", "VASP supplied the band edges' small steps from the k-mesh to the true extrema, and the spin–orbit shift", "in choosing the cells, any more or less N than a stoichiometric face has was priced at whichever end of the semiconductor's range of chemical potentials favours it least", "the search could add or remove outer atoms, so the element that meets the contact needn't be the one that usually ends this face"], "electron_barrier_eV": 1.29, "hole_barrier_eV": 4.32, "hse06_band_gap_eV": 5.61, "interface_energy_J_per_m2": 1.67, "interface_energy_with_no_reservoir_J_per_m2": 1.93, "values_are": "means over the cells", "cells_without_a_result": 0, "barrier_standard_error_eV": 0.37, "barrier_standard_error_is": "from these cells' scatter", "chemical_potentials_against_the_elements_eV": {"Al": -1.63, "N": -1.63, "Sc": -1.14, "H": -0.57}, "cells": [{"contact_face": "(111)", "contact_strains_percent": [4.6, 4.6], "area_angstrom2": 75.2, "formula": "H74Al81N81Sc35", "electron_barrier_eV": 1.66, "hole_barrier_eV": 3.95, "interface_energy_J_per_m2": 1.73, "rough_electron_barrier_at_the_opposite_face_eV": 2.13, "k_mesh": [4, 4, 1], "largest_force_eV_per_angstrom": 0.094, "relaxation_settled": true, "thickest_mixed_layer_angstrom": 0.0, "contact_atoms": 109, "contact_atoms_over_3.6_angstrom_from_the_semiconductors": 70, "structure_from_the_learned_potential": {"lattice_angstrom": [[9.318, 0.0, 0.0], [-4.659, 8.069, 0.0], [-0.654, 1.937, 36.552]], "species": ["H", "H", "H", "H", "H", "H", "H", "H", "H", "H", "H", "H", "H", "H", "H", "H", "H", "H", "Sc", "Sc", "Sc", "Sc", "Sc", "Sc", "Sc", "N", "N", "N", "N", "N", "N", "N", "N", "N", "Al", "Al", "Al", "Al", "Al", "Al", "Al", "Al", "Al", "N", "N", "N", "N", "N", "N", "N", "N", "N", "Al", "Al", "Al", "Al", "Al", "Al", "Al", "Al", "Al", "N", "N", "N", "N", "N", "N", "N", "N", "N", "Al", "Al", "Al", "Al", "Al", "Al", "Al", "Al", "Al", "N", "N", "N", "N", "N", "N", "N", "N", "N", "Al", "Al", "Al", "Al", "Al", "Al", "Al", "Al", "Al", "N", "N", "N", "N", "N", "N", "N", "N", "N", "Al", "Al", "Al", "Al", "Al", "Al", "Al", "Al", "Al", "N", "N", "N", "N", "N", "N", "N", "N", "N", "Al", "Al", "Al", "Al", "Al", "Al", "Al", "Al", "Al", "N", "N", "N", "N", "N", "N", "N", "N", "N", "Al", "Al", "Al", "Al", "Al", "Al", "Al", "Al", "Al", "N", "N", "N", "N", "N", "N", "N", "N", "N", "Al", "Al", "Al", "Al", "Al", "Al", "Al", "Al", "Al", "N", "N", "N", "N", "N", "N", "N", "N", "N", "Al", "Al", "Al", "Al", "Al", "Al", "Al", "Al", "Al", "H", "H", "H", "H", "H", "H", "H", "H", "H", "H", "H", "H", "H", "H", "Sc", "Sc", "Sc", "Sc", "Sc", "Sc", "Sc", "H", "H", "H", "H", "H", "H", "H", "H", "H", "H", "H", "H", "H", "H", "Sc", "Sc", "Sc", "Sc", "Sc", "Sc", "Sc", "H", "H", "H", "H", "H", "H", "H", "H", "H", "H", "H", "H", "H", "H", "Sc", "Sc", "Sc", "Sc", "Sc", "Sc", "Sc", "H", "H", "H", "H", "H", "H", "H", "H", "H", "H", "H", "H", "H", "H", "Sc", "Sc", "Sc", "Sc", "Sc", "Sc", "Sc"], "cartesian_positions_angstrom": [[5.99, 0.563, -14.359], [-1.93, 7.563, -14.358], [0.628, 5.276, -14.356], [0.012, 1.776, -14.274], [3.396, 2.911, -14.21], [6.654, 4.139, -14.206], [3.961, 6.351, -14.206], [2.486, 4.659, -12.917], [-3.387, 6.253, -12.914], [5.579, 2.489, -12.907], [8.002, 0.35, -12.875], [-0.557, 3.643, -12.875], [1.914, 1.338, -12.875], [0.012, 7.156, -12.934], [-1.365, 5.598, -12.5], [4.011, 1.066, -12.493], [2.056, 6.746, -12.491], [4.667, 4.477, -12.444], [5.954, 0.524, -12.306], [-1.869, 7.545, -12.304], [0.016, 1.778, -12.264], [0.619, 5.328, -12.303], [3.359, 2.966, -12.12], [6.625, 4.08, -12.114], [4.033, 6.368, -12.112], [1.569, 2.66, -10.435], [4.628, 8.065, -10.435], [-1.542, 2.717, -10.433], [-3.08, 5.326, -10.335], [3.139, 5.426, -10.332], [4.6, 2.691, -10.33], [-1.596, 7.993, -10.256], [0.087, 5.374, -10.255], [6.172, 0.072, -10.255], [4.659, 4.481, -9.672], [-3.157, 7.13, -9.665], [6.2, 1.856, -9.663], [1.616, 4.454, -9.664], [-0.003, 1.792, -9.638], [3.047, 7.232, -9.646], [3.08, 1.708, -9.645], [-1.469, 4.502, -9.645], [0.002, 7.17, -9.651], [-0.001, 1.792, -7.792], [4.66, 4.482, -7.793], [-3.133, 7.16, -7.792], [6.216, 1.822, -7.79], [1.578, 4.463, -7.791], [3.099, 7.187, -7.783], [-1.535, 4.482, -7.782], [3.097, 1.778, -7.783], [0.001, 7.171, -7.771], [3.114, 5.384, -7.168], [4.65, 2.692, -7.168], [6.212, 5.37, -7.168], [-1.564, 8.05, -7.166], [0.023, 5.378, -7.166], [6.202, 0.018, -7.166], [4.652, 8.063, -7.152], [-1.555, 2.698, -7.151], [1.56, 2.685, -7.151], [-0.002, 0.002, -5.279], [-1.55, 2.689, -5.279], [-3.103, 5.376, -5.286], [3.101, -0.006, -5.285], [1.552, 2.686, -5.279], [0.007, 5.376, -5.285], [6.211, 0.006, -5.284], [4.654, 2.688, -5.286], [3.108, 5.382, -5.286], [3.102, 7.174, -4.67], [6.209, 1.796, -4.669], [4.659, 4.482, -4.672], [-3.108, 7.169, -4.669], [0.0, 1.792, -4.664], [-1.549, 4.484, -4.67], [0.0, 7.172, -4.674], [3.106, 1.787, -4.67], [1.557, 4.482, -4.669], [3.106, 7.173, -2.781], [6.212, 1.793, -2.781], [4.659, 4.483, -2.781], [-3.106, 7.173, -2.781], [0.0, 1.793, -2.781], [-1.553, 4.483, -2.781], [0.0, 7.173, -2.781], [3.106, 1.793, -2.781], [1.553, 4.483, -2.781], [0.0, 0.0, -2.193], [-1.553, 2.69, -2.193], [-3.106, 5.38, -2.193], [3.106, 0.0, -2.193], [1.553, 2.69, -2.193], [0.0, 5.38, -2.193], [6.212, 0.0, -2.193], [4.659, 2.69, -2.193], [3.106, 5.38, -2.193], [0.0, 0.0, -0.294], [-1.553, 2.69, -0.294], [-3.106, 5.38, -0.294], [3.106, 0.0, -0.294], [1.553, 2.69, -0.294], [0.0, 5.38, -0.294], [6.212, 0.0, -0.294], [4.659, 2.69, -0.294], [3.106, 5.38, -0.294], [3.106, 7.173, 0.294], [6.212, 1.793, 0.294], [4.659, 4.483, 0.294], [-3.106, 7.173, 0.294], [0.0, 1.793, 0.294], [-1.553, 4.483, 0.294], [0.0, 7.173, 0.294], [3.106, 1.793, 0.294], [1.553, 4.483, 0.294], [3.106, 7.173, 2.193], [6.212, 1.793, 2.193], [4.659, 4.483, 2.193], [-3.106, 7.173, 2.193], [0.0, 1.793, 2.193], [-1.553, 4.483, 2.193], [0.0, 7.173, 2.193], [3.106, 1.793, 2.193], [1.553, 4.483, 2.193], [0.0, 0.0, 2.781], [-1.553, 2.69, 2.781], [-3.106, 5.38, 2.781], [3.106, 0.0, 2.781], [1.553, 2.69, 2.781], [0.0, 5.38, 2.781], [6.212, 0.0, 2.781], [4.659, 2.69, 2.781], [3.106, 5.38, 2.781], [-0.0, -0.0, 4.697], [-1.552, 2.69, 4.697], [-3.102, 5.379, 4.7], [3.104, -0.002, 4.69], [1.552, 2.69, 4.697], [0.002, 5.378, 4.69], [6.212, 0.004, 4.69], [4.655, 2.687, 4.699], [3.106, 5.384, 4.699], [3.101, 7.181, 5.259], [6.212, 1.793, 5.258], [4.66, 4.483, 5.253], [-3.105, 7.174, 5.259], [0.0, 1.793, 5.256], [-1.545, 4.483, 5.26], [0.0, 7.173, 5.249], [3.1, 1.786, 5.259], [1.552, 4.484, 5.258], [0.0, 7.175, 7.154], [0.001, 1.795, 7.186], [4.66, 4.484, 7.177], [1.556, 4.484, 7.184], [3.094, 1.777, 7.186], [3.1, 7.193, 7.186], [6.212, 1.798, 7.184], [-3.107, 7.17, 7.187], [-1.532, 4.481, 7.188], [3.107, 5.396, 7.701], [4.646, 2.684, 7.702], [-3.092, 5.372, 7.706], [1.55, 2.691, 7.723], [0.002, 0.005, 7.724], [-1.55, 2.688, 7.724], [6.187, 0.002, 7.741], [0.014, 5.404, 7.743], [-1.541, 8.048, 7.744], [3.121, 5.418, 9.628], [4.62, 2.684, 9.628], [-3.082, 5.346, 9.637], [0.04, 5.41, 9.674], [6.167, 0.022, 9.672], [-1.549, 8.022, 9.677], [1.545, 2.692, 9.69], [0.004, 0.008, 9.692], [-1.549, 2.683, 9.693], [4.656, 4.482, 10.108], [3.068, 7.207, 10.162], [1.588, 4.51, 10.163], [3.095, 1.748, 10.164], [-3.103, 7.13, 10.166], [6.172, 1.812, 10.163], [-1.504, 4.498, 10.167], [0.001, 1.794, 10.214], [0.001, 7.176, 10.468], [4.62, 4.458, 11.701], [1.882, 4.531, 11.837], [3.054, 7.47, 11.826], [-1.243, 4.376, 11.832], [-3.233, 6.864, 11.842], [2.883, 1.611, 11.834], [6.01, 2.043, 11.841], [0.007, 1.794, 12.087], [6.628, 4.162, 13.219], [3.977, 6.348, 13.234], [3.415, 2.951, 13.253], [6.093, 0.58, 13.265], [-1.97, 7.663, 13.258], [0.586, 5.206, 13.27], [4.127, 0.992, 13.26], [-1.337, 5.748, 13.27], [1.926, 6.708, 13.27], [7.28, 2.233, 13.351], [1.421, 3.355, 13.354], [-3.993, 7.873, 13.358], [4.682, 4.493, 13.559], [8.138, 0.412, 14.008], [-0.588, 3.521, 14.012], [1.802, 1.454, 14.009], [2.645, 4.839, 14.09], [0.015, 7.172, 14.066], [-3.321, 6.068, 14.096], [5.386, 2.55, 14.09], [7.303, 2.18, 15.398], [1.368, 3.363, 15.4], [-1.304, 5.624, 15.364], [-3.961, 7.91, 15.402], [4.672, 4.483, 15.548], [2.018, 6.801, 15.363], [3.996, 1.022, 15.356], [-0.654, 3.71, 16.125], [2.671, 4.88, 16.185], [0.017, 7.174, 16.14], [2.005, 1.422, 16.119], [-3.303, 6.028, 16.185], [8.015, 0.258, 16.124], [5.344, 2.556, 16.179], [6.008, 0.631, 16.756], [0.016, 1.795, 16.744], [6.687, 4.098, 16.782], [4.006, 6.419, 16.788], [3.336, 2.936, 16.772], [0.672, 5.255, 16.764], [-1.971, 7.568, 16.756], [-0.645, 3.711, 18.171], [2.682, 4.868, 18.207], [0.019, 7.168, 18.177], [2.006, 1.412, 18.162], [-3.313, 6.019, 18.208], [8.009, 0.259, 18.172], [5.348, 2.567, 18.198], [0.681, 5.251, 18.848], [4.011, 6.412, 18.868], [6.021, 0.635, 18.831], [3.342, 2.954, 18.841], [-1.983, 7.556, 18.831], [0.016, 1.796, 18.84], [6.683, 4.102, 18.858], [7.342, 2.176, 19.526], [1.347, 3.326, 19.525], [-1.308, 5.637, 19.527], [-3.979, 7.949, 19.529], [4.684, 4.485, 19.54], [2.015, 6.784, 19.53], [4.011, 1.024, 19.455], [0.692, 5.244, 20.942], [4.015, 6.403, 20.968], [6.023, 0.621, 20.919], [3.358, 2.963, 20.925], [-1.998, 7.553, 20.92], [0.014, 1.791, 20.939], [6.68, 4.103, 20.947], [1.999, 6.758, 21.572], [-3.99, 7.977, 21.572], [7.359, 2.192, 21.578], [4.719, 4.482, 21.577], [4.015, 1.023, 21.436], [1.334, 3.334, 21.574], [-1.303, 5.617, 21.578]]}, "structure_relaxed_in_r2scan": {"lattice_angstrom": [[9.318, 0.0, 0.0], [-4.659, 8.069, 0.0], [-0.659, 1.93, 36.622]], "species": ["H", "H", "H", "H", "H", "H", "H", "H", "H", "H", "H", "H", "H", "H", "H", "H", "H", "H", "Sc", "Sc", "Sc", "Sc", "Sc", "Sc", "Sc", "N", "N", "N", "N", "N", "N", "N", "N", "N", "Al", "Al", "Al", "Al", "Al", "Al", "Al", "Al", "Al", "N", "N", "N", "N", "N", "N", "N", "N", "N", "Al", "Al", "Al", "Al", "Al", "Al", "Al", "Al", "Al", "N", "N", "N", "N", "N", "N", "N", "N", "N", "Al", "Al", "Al", "Al", "Al", "Al", "Al", "Al", "Al", "N", "N", "N", "N", "N", "N", "N", "N", "N", "Al", "Al", "Al", "Al", "Al", "Al", "Al", "Al", "Al", "N", "N", "N", "N", "N", "N", "N", "N", "N", "Al", "Al", "Al", "Al", "Al", "Al", "Al", "Al", "Al", "N", "N", "N", "N", "N", "N", "N", "N", "N", "Al", "Al", "Al", "Al", "Al", "Al", "Al", "Al", "Al", "N", "N", "N", "N", "N", "N", "N", "N", "N", "Al", "Al", "Al", "Al", "Al", "Al", "Al", "Al", "Al", "N", "N", "N", "N", "N", "N", "N", "N", "N", "Al", "Al", "Al", "Al", "Al", "Al", "Al", "Al", "Al", "N", "N", "N", "N", "N", "N", "N", "N", "N", "Al", "Al", "Al", "Al", "Al", "Al", "Al", "Al", "Al", "H", "H", "H", "H", "H", "H", "H", "H", "H", "H", "H", "H", "H", "H", "Sc", "Sc", "Sc", "Sc", "Sc", "Sc", "Sc", "H", "H", "H", "H", "H", "H", "H", "H", "H", "H", "H", "H", "H", "H", "Sc", "Sc", "Sc", "Sc", "Sc", "Sc", "Sc", "H", "H", "H", "H", "H", "H", "H", "H", "H", "H", "H", "H", "H", "H", "Sc", "Sc", "Sc", "Sc", "Sc", "Sc", "Sc", "H", "H", "H", "H", "H", "H", "H", "H", "H", "H", "H", "H", "H", "H", "Sc", "Sc", "Sc", "Sc", "Sc", "Sc", "Sc"], "cartesian_positions_angstrom": [[5.989, 0.576, -14.369], [-1.935, 7.563, -14.362], [0.63, 5.277, -14.359], [0.01, 1.778, -14.287], [3.403, 2.919, -14.244], [6.642, 4.155, -14.239], [3.952, 6.346, -14.243], [2.573, 4.731, -12.887], [-3.381, 6.153, -12.892], [5.492, 2.529, -12.888], [8.018, 0.308, -12.855], [-0.6, 3.653, -12.847], [1.94, 1.378, -12.849], [0.012, 7.162, -12.932], [-1.357, 5.627, -12.444], [4.029, 1.038, -12.416], [2.023, 6.746, -12.414], [4.661, 4.473, -12.314], [5.98, 0.533, -12.313], [-1.89, 7.572, -12.306], [0.007, 1.78, -12.284], [0.606, 5.307, -12.309], [3.41, 2.95, -12.182], [6.605, 4.142, -12.18], [3.982, 6.32, -12.177], [1.564, 2.667, -10.363], [4.634, 8.072, -10.363], [-1.541, 2.711, -10.362], [-3.073, 5.326, -10.272], [3.138, 5.435, -10.267], [4.595, 2.688, -10.269], [-1.602, 7.994, -10.223], [0.09, 5.374, -10.226], [6.172, 0.079, -10.225], [4.66, 4.482, -9.683], [-3.163, 7.125, -9.662], [6.197, 1.865, -9.664], [1.625, 4.458, -9.662], [-0.002, 1.794, -9.628], [3.054, 7.237, -9.654], [3.076, 1.715, -9.652], [-1.471, 4.497, -9.654], [0.001, 7.172, -9.668], [-0.0, 1.794, -7.752], [4.66, 4.483, -7.764], [-3.132, 7.159, -7.757], [6.213, 1.822, -7.757], [1.578, 4.468, -7.757], [3.096, 7.191, -7.754], [-1.532, 4.482, -7.754], [3.094, 1.775, -7.753], [0.0, 7.173, -7.752], [3.116, 5.388, -7.18], [4.647, 2.694, -7.18], [6.214, 5.367, -7.18], [-1.564, 8.049, -7.179], [0.022, 5.38, -7.179], [6.2, 0.019, -7.179], [4.651, 8.064, -7.16], [-1.554, 2.699, -7.16], [1.561, 2.686, -7.16], [-0.002, 0.002, -5.264], [-1.551, 2.69, -5.264], [-3.103, 5.375, -5.273], [3.101, -0.005, -5.272], [1.552, 2.688, -5.264], [0.007, 5.378, -5.272], [6.209, 0.007, -5.272], [4.653, 2.69, -5.273], [3.109, 5.385, -5.273], [3.101, 7.176, -4.683], [6.208, 1.797, -4.683], [4.659, 4.483, -4.685], [-3.107, 7.168, -4.683], [-0.0, 1.793, -4.676], [-1.548, 4.486, -4.683], [-0.0, 7.173, -4.687], [3.106, 1.788, -4.683], [1.558, 4.484, -4.683], [3.106, 7.173, -2.781], [6.212, 1.793, -2.781], [4.659, 4.483, -2.781], [-3.106, 7.173, -2.781], [0.0, 1.793, -2.781], [-1.553, 4.483, -2.781], [0.0, 7.173, -2.781], [3.106, 1.793, -2.781], [1.553, 4.483, -2.781], [0.0, 0.0, -2.193], [-1.553, 2.69, -2.193], [-3.106, 5.38, -2.193], [3.106, 0.0, -2.193], [1.553, 2.69, -2.193], [0.0, 5.38, -2.193], [6.212, 0.0, -2.193], [4.659, 2.69, -2.193], [3.106, 5.38, -2.193], [0.0, 0.0, -0.294], [-1.553, 2.69, -0.294], [-3.106, 5.38, -0.294], [3.106, 0.0, -0.294], [1.553, 2.69, -0.294], [0.0, 5.38, -0.294], [6.212, 0.0, -0.294], [4.659, 2.69, -0.294], [3.106, 5.38, -0.294], [3.106, 7.173, 0.294], [6.212, 1.793, 0.294], [4.659, 4.483, 0.294], [-3.106, 7.173, 0.294], [0.0, 1.793, 0.294], [-1.553, 4.483, 0.294], [0.0, 7.173, 0.294], [3.106, 1.793, 0.294], [1.553, 4.483, 0.294], [3.106, 7.173, 2.193], [6.212, 1.793, 2.193], [4.659, 4.483, 2.193], [-3.106, 7.173, 2.193], [0.0, 1.793, 2.193], [-1.553, 4.483, 2.193], [0.0, 7.173, 2.193], [3.106, 1.793, 2.193], [1.553, 4.483, 2.193], [0.0, 0.0, 2.781], [-1.553, 2.69, 2.781], [-3.106, 5.38, 2.781], [3.106, 0.0, 2.781], [1.553, 2.69, 2.781], [0.0, 5.38, 2.781], [6.212, 0.0, 2.781], [4.659, 2.69, 2.781], [3.106, 5.38, 2.781], [-0.002, -0.0, 4.682], [-1.552, 2.693, 4.682], [-3.104, 5.379, 4.684], [3.103, -0.003, 4.68], [1.555, 2.688, 4.682], [0.005, 5.379, 4.68], [6.211, 0.005, 4.68], [4.657, 2.69, 4.684], [3.107, 5.382, 4.684], [3.101, 7.177, 5.269], [6.213, 1.797, 5.27], [4.66, 4.483, 5.267], [-3.108, 7.173, 5.269], [0.0, 1.794, 5.263], [-1.546, 4.486, 5.269], [0.0, 7.173, 5.262], [3.105, 1.787, 5.27], [1.556, 4.481, 5.269], [0.001, 7.174, 7.154], [0.0, 1.795, 7.163], [4.66, 4.483, 7.172], [1.563, 4.475, 7.173], [3.105, 1.776, 7.176], [3.092, 7.184, 7.174], [6.214, 1.806, 7.174], [-3.117, 7.17, 7.173], [-1.535, 4.492, 7.174], [3.108, 5.39, 7.746], [4.65, 2.687, 7.75], [-3.097, 5.374, 7.746], [1.554, 2.678, 7.752], [-0.01, 0.007, 7.75], [-1.542, 2.698, 7.752], [6.188, 0.011, 7.766], [0.022, 5.397, 7.766], [-1.549, 8.044, 7.767], [3.12, 5.404, 9.648], [4.63, 2.688, 9.655], [-3.089, 5.358, 9.649], [0.059, 5.402, 9.664], [6.167, 0.04, 9.665], [-1.562, 8.01, 9.665], [1.556, 2.66, 9.666], [-0.028, 0.012, 9.663], [-1.528, 2.711, 9.666], [4.661, 4.486, 10.212], [3.052, 7.2, 10.21], [1.591, 4.468, 10.215], [3.108, 1.731, 10.217], [-3.138, 7.151, 10.213], [6.209, 1.834, 10.216], [-1.5, 4.521, 10.215], [-0.001, 1.793, 10.253], [0.002, 7.174, 10.459], [4.675, 4.511, 11.808], [1.868, 4.293, 11.825], [2.924, 7.378, 11.836], [-1.263, 4.537, 11.839], [-3.444, 7.011, 11.82], [2.988, 1.508, 11.841], [6.232, 2.156, 11.827], [-0.003, 1.785, 12.036], [6.611, 4.128, 13.282], [4.004, 6.339, 13.298], [3.406, 2.98, 13.249], [5.979, 0.614, 13.229], [-1.95, 7.542, 13.21], [0.675, 5.282, 13.232], [3.988, 0.966, 13.513], [-1.257, 5.646, 13.52], [1.968, 6.825, 13.51], [7.214, 2.21, 13.584], [1.44, 3.418, 13.588], [-3.943, 7.821, 13.586], [4.672, 4.472, 13.733], [8.055, 0.313, 14.102], [-0.626, 3.638, 14.098], [1.936, 1.424, 14.106], [2.66, 4.871, 14.238], [0.012, 7.171, 14.23], [-3.291, 6.033, 14.234], [5.34, 2.535, 14.235], [7.309, 2.169, 15.601], [1.354, 3.356, 15.6], [-1.294, 5.617, 15.579], [-3.958, 7.914, 15.598], [4.679, 4.486, 15.733], [2.018, 6.808, 15.574], [3.994, 1.008, 15.568], [-0.652, 3.693, 16.232], [2.673, 4.868, 16.304], [0.012, 7.168, 16.278], [2.004, 1.428, 16.23], [-3.306, 6.026, 16.31], [8.028, 0.26, 16.236], [5.342, 2.547, 16.303], [6.009, 0.635, 16.884], [0.009, 1.797, 16.883], [6.685, 4.089, 16.901], [4.007, 6.418, 16.904], [3.327, 2.94, 16.902], [0.674, 5.245, 16.892], [-1.982, 7.564, 16.888], [-0.648, 3.712, 18.297], [2.677, 4.867, 18.342], [0.017, 7.161, 18.311], [2.011, 1.407, 18.287], [-3.311, 6.012, 18.34], [8.007, 0.253, 18.297], [5.349, 2.558, 18.332], [0.678, 5.25, 18.965], [4.007, 6.412, 18.973], [6.016, 0.63, 18.956], [3.338, 2.946, 18.956], [-1.989, 7.55, 18.957], [0.016, 1.788, 18.943], [6.674, 4.102, 18.966], [7.339, 2.172, 19.599], [1.347, 3.332, 19.603], [-1.318, 5.637, 19.607], [-3.988, 7.948, 19.598], [4.679, 4.487, 19.607], [2.013, 6.778, 19.602], [4.01, 1.026, 19.527], [0.675, 5.223, 21.024], [4.008, 6.403, 21.06], [6.018, 0.623, 21.033], [3.352, 2.962, 21.036], [-2.0, 7.55, 21.036], [0.002, 1.808, 21.012], [6.698, 4.097, 21.023], [1.984, 6.741, 21.64], [-4.005, 7.984, 21.635], [7.368, 2.21, 21.659], [4.732, 4.485, 21.644], [4.01, 1.02, 21.509], [1.297, 3.332, 21.664], [-1.3, 5.582, 21.661]]}}, {"contact_face": "(111)", "contact_strains_percent": [6.5, 6.5], "area_angstrom2": 33.4, "formula": "H32Al36N36Sc15", "electron_barrier_eV": 0.93, "hole_barrier_eV": 4.68, "interface_energy_J_per_m2": 1.61, "rough_electron_barrier_at_the_opposite_face_eV": 2.59, "k_mesh": [6, 6, 1], "largest_force_eV_per_angstrom": 0.1, "relaxation_settled": true, "thickest_mixed_layer_angstrom": 0.0, "contact_atoms": 47, "contact_atoms_over_3.6_angstrom_from_the_semiconductors": 30, "structure_from_the_learned_potential": {"lattice_angstrom": [[6.212, 0.0, 0.0], [-3.106, 5.38, 0.0], [-1.497, -2.643, 36.488]], "species": ["H", "H", "H", "H", "H", "H", "H", "H", "Sc", "Sc", "Sc", "N", "N", "N", "N", "Al", "Al", "Al", "Al", "N", "N", "N", "N", "Al", "Al", "Al", "Al", "N", "N", "N", "N", "Al", "Al", "Al", "Al", "N", "N", "N", "N", "Al", "Al", "Al", "Al", "N", "N", "N", "N", "Al", "Al", "Al", "Al", "N", "N", "N", "N", "Al", "Al", "Al", "Al", "N", "N", "N", "N", "Al", "Al", "Al", "Al", "N", "N", "N", "N", "Al", "Al", "Al", "Al", "N", "N", "N", "N", "Al", "Al", "Al", "Al", "H", "H", "H", "H", "H", "H", "Sc", "Sc", "Sc", "H", "H", "H", "H", "H", "H", "Sc", "Sc", "Sc", "H", "H", "H", "H", "H", "H", "Sc", "Sc", "Sc", "H", "H", "H", "H", "H", "H", "Sc", "Sc", "Sc"], "cartesian_positions_angstrom": [[1.972, 3.446, -14.29], [5.073, 1.814, -14.264], [-0.998, 5.332, -14.266], [1.181, 5.322, -12.898], [3.986, 3.7, -12.898], [0.89, 1.586, -12.891], [-0.056, 3.538, -12.494], [3.058, 1.745, -12.411], [1.99, 3.444, -12.235], [-1.013, 5.355, -12.204], [5.064, 1.784, -12.198], [0.007, 0.004, -10.473], [-0.063, 5.368, -10.291], [-1.521, 2.633, -10.283], [1.576, 2.746, -10.278], [3.1, 1.789, -9.679], [1.534, 4.544, -9.652], [0.065, 1.784, -9.646], [-1.595, 4.426, -9.64], [3.105, 1.791, -7.791], [1.555, 4.504, -7.787], [0.016, 1.782, -7.782], [-1.571, 4.472, -7.78], [1.563, 2.698, -7.17], [4.66, 2.674, -7.168], [3.095, 0.004, -7.169], [-0.001, 0.0, -7.144], [-0.0, -0.001, -5.272], [-1.551, 2.685, -5.286], [3.102, -0.002, -5.286], [1.554, 2.693, -5.287], [1.55, 4.484, -4.67], [3.105, 1.792, -4.673], [-1.553, 4.479, -4.67], [0.003, 1.795, -4.67], [1.553, 4.483, -2.781], [3.106, 1.793, -2.781], [-1.553, 4.483, -2.781], [0.0, 1.793, -2.781], [0.0, 0.0, -2.193], [-1.553, 2.69, -2.193], [3.106, 0.0, -2.193], [1.553, 2.69, -2.193], [0.0, 0.0, -0.294], [-1.553, 2.69, -0.294], [3.106, 0.0, -0.294], [1.553, 2.69, -0.294], [1.553, 4.483, 0.294], [3.106, 1.793, 0.294], [-1.553, 4.483, 0.294], [0.0, 1.793, 0.294], [1.553, 4.483, 2.193], [3.106, 1.793, 2.193], [-1.553, 4.483, 2.193], [0.0, 1.793, 2.193], [0.0, 0.0, 2.781], [-1.553, 2.69, 2.781], [3.106, 0.0, 2.781], [1.553, 2.69, 2.781], [-0.001, -0.0, 4.698], [-1.553, 2.69, 4.698], [3.106, 0.001, 4.698], [1.553, 2.69, 4.703], [1.552, 4.485, 5.254], [3.108, 1.793, 5.254], [-1.553, 4.483, 5.25], [-0.002, 1.792, 5.254], [-1.552, 4.484, 7.178], [1.552, 4.488, 7.187], [3.111, 1.794, 7.187], [-0.003, 1.79, 7.187], [1.553, 2.691, 7.704], [-0.006, 5.38, 7.716], [-3.102, 5.376, 7.717], [-1.55, 2.697, 7.717], [1.552, 2.69, 9.63], [-0.012, 5.379, 9.678], [-3.098, 5.37, 9.68], [-1.549, 2.704, 9.68], [1.547, 4.473, 10.156], [0.011, 1.794, 10.158], [3.099, 1.805, 10.158], [-1.552, 4.485, 10.232], [1.405, 4.414, 11.806], [0.128, 1.696, 11.808], [3.122, 1.958, 11.808], [-1.547, 4.486, 12.09], [4.658, 0.895, 13.109], [1.551, 2.685, 13.244], [2.625, 0.956, 13.379], [-0.481, 2.628, 13.38], [2.514, 4.478, 13.38], [0.395, 4.487, 13.976], [3.689, 2.788, 13.976], [0.57, 0.785, 13.977], [2.613, 0.947, 15.389], [-0.482, 2.634, 15.39], [2.525, 4.47, 15.389], [3.636, 2.699, 16.106], [0.498, 4.484, 16.106], [0.524, 0.876, 16.106], [-1.555, 4.478, 16.724], [4.658, 0.891, 16.738], [1.552, 2.684, 16.737], [3.623, 2.682, 18.145], [0.518, 4.477, 18.145], [0.516, 0.89, 18.144], [-1.553, 4.478, 18.798], [4.658, 0.892, 18.801], [1.553, 2.685, 18.801], [2.586, 0.89, 19.466], [-0.516, 2.682, 19.465], [2.588, 4.476, 19.462], [-1.551, 4.473, 20.886], [4.658, 0.888, 20.894], [1.555, 2.68, 20.905], [2.579, 0.904, 21.491], [-0.497, 2.688, 21.49], [2.582, 4.455, 21.486]]}, "structure_relaxed_in_r2scan": {"lattice_angstrom": [[6.212, 0.0, 0.0], [-3.106, 5.38, 0.0], [-1.529, -2.673, 36.544]], "species": ["H", "H", "H", "H", "H", "H", "H", "H", "Sc", "Sc", "Sc", "N", "N", "N", "N", "Al", "Al", "Al", "Al", "N", "N", "N", "N", "Al", "Al", "Al", "Al", "N", "N", "N", "N", "Al", "Al", "Al", "Al", "N", "N", "N", "N", "Al", "Al", "Al", "Al", "N", "N", "N", "N", "Al", "Al", "Al", "Al", "N", "N", "N", "N", "Al", "Al", "Al", "Al", "N", "N", "N", "N", "Al", "Al", "Al", "Al", "N", "N", "N", "N", "Al", "Al", "Al", "Al", "N", "N", "N", "N", "Al", "Al", "Al", "Al", "H", "H", "H", "H", "H", "H", "Sc", "Sc", "Sc", "H", "H", "H", "H", "H", "H", "Sc", "Sc", "Sc", "H", "H", "H", "H", "H", "H", "Sc", "Sc", "Sc", "H", "H", "H", "H", "H", "H", "Sc", "Sc", "Sc"], "cartesian_positions_angstrom": [[2.0, 3.516, -14.306], [5.136, 1.836, -14.298], [-0.994, 5.343, -14.296], [1.139, 5.388, -12.86], [4.028, 3.656, -12.862], [0.982, 1.651, -12.86], [-0.024, 3.565, -12.512], [3.086, 1.775, -12.133], [2.039, 3.438, -12.245], [-0.947, 5.417, -12.231], [5.052, 1.84, -12.233], [0.003, 0.002, -10.369], [-0.067, 5.36, -10.232], [-1.509, 2.637, -10.233], [1.571, 2.756, -10.231], [3.103, 1.791, -9.702], [1.527, 4.547, -9.646], [0.068, 1.787, -9.644], [-1.595, 4.424, -9.641], [3.104, 1.791, -7.765], [1.551, 4.503, -7.744], [0.018, 1.784, -7.743], [-1.572, 4.469, -7.742], [1.565, 2.698, -7.182], [4.659, 2.672, -7.18], [3.091, 0.005, -7.181], [-0.001, -0.001, -7.154], [-0.001, -0.001, -5.255], [-1.552, 2.684, -5.268], [3.1, -0.001, -5.269], [1.555, 2.693, -5.269], [1.549, 4.484, -4.687], [3.105, 1.792, -4.689], [-1.554, 4.478, -4.687], [0.003, 1.795, -4.687], [1.553, 4.483, -2.781], [3.106, 1.793, -2.781], [-1.553, 4.483, -2.781], [0.0, 1.793, -2.781], [0.0, 0.0, -2.193], [-1.553, 2.69, -2.193], [3.106, 0.0, -2.193], [1.553, 2.69, -2.193], [0.0, 0.0, -0.294], [-1.553, 2.69, -0.294], [3.106, 0.0, -0.294], [1.553, 2.69, -0.294], [1.553, 4.483, 0.294], [3.106, 1.793, 0.294], [-1.553, 4.483, 0.294], [0.0, 1.793, 0.294], [1.553, 4.483, 2.193], [3.106, 1.793, 2.193], [-1.553, 4.483, 2.193], [0.0, 1.793, 2.193], [0.0, 0.0, 2.781], [-1.553, 2.69, 2.781], [3.106, 0.0, 2.781], [1.553, 2.69, 2.781], [0.001, 0.001, 4.685], [-1.554, 2.69, 4.685], [3.106, -0.001, 4.685], [1.553, 2.69, 4.691], [1.554, 4.486, 5.264], [3.108, 1.79, 5.264], [-1.553, 4.483, 5.262], [-0.003, 1.793, 5.264], [-1.553, 4.483, 7.169], [1.558, 4.489, 7.173], [3.108, 1.786, 7.172], [-0.008, 1.794, 7.173], [1.553, 2.69, 7.728], [-0.002, 5.372, 7.754], [-3.098, 5.382, 7.754], [-1.559, 2.695, 7.754], [1.553, 2.69, 9.614], [0.002, 5.359, 9.672], [-3.089, 5.392, 9.672], [-1.572, 2.699, 9.672], [1.573, 4.469, 10.21], [0.001, 1.818, 10.209], [3.084, 1.782, 10.209], [-1.553, 4.483, 10.281], [1.63, 4.36, 11.823], [0.068, 1.92, 11.822], [2.964, 1.789, 11.823], [-1.552, 4.484, 12.032], [4.66, 0.894, 13.146], [1.554, 2.688, 13.327], [2.671, 1.004, 13.634], [-0.462, 2.562, 13.635], [2.455, 4.497, 13.634], [0.437, 4.487, 14.122], [3.671, 2.755, 14.121], [0.554, 0.821, 14.122], [2.589, 0.93, 15.642], [-0.485, 2.67, 15.642], [2.559, 4.46, 15.64], [3.647, 2.706, 16.24], [0.496, 4.492, 16.242], [0.521, 0.863, 16.239], [-1.551, 4.48, 16.872], [4.659, 0.894, 16.886], [1.554, 2.686, 16.862], [3.627, 2.683, 18.287], [0.52, 4.481, 18.289], [0.516, 0.893, 18.287], [-1.554, 4.48, 18.919], [4.663, 0.892, 18.937], [1.555, 2.685, 18.923], [2.582, 0.893, 19.53], [-0.512, 2.692, 19.53], [2.594, 4.471, 19.532], [-1.551, 4.478, 20.998], [4.659, 0.891, 21.011], [1.555, 2.686, 20.986], [2.538, 0.919, 21.576], [-0.467, 2.717, 21.577], [2.594, 4.418, 21.575]]}}], "notes_on_the_results": {"notes": ["the search could add or remove atoms at the chemical potentials given, as if from a reservoir, and the interface energy includes what that gained; had the two crystals been their only source, with pure elements left over, the same cells would give 1.93 J/m², or less if those elements reacted in turn"]}, "run_times": ["structure search with the learned potential PET-MAD, 2 runs (119 to 271 atoms): 691 to 1,418 s each on 16 vCPUs (AMD EPYC).", "r²SCAN relaxation in our DFT code, 2 runs (119 to 271 atoms): 178 to 425 s each on 16 vCPUs (Intel Xeon).", "r²SCAN single point in our DFT code (271 atoms): 1,209 s on 16 vCPUs (Intel Xeon).", "r²SCAN single point in our DFT code (119 atoms): 126 s on 16 vCPUs (Intel Xeon)."]}